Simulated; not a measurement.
{"formula": "SrZr0.5Ru0.5O3", "space_group": "Pnma", "property": "random alloy", "of": {"alloy": "SrZr1-xRuxO3", "x": 0.5}, "method": {"name": "r²SCAN on a special quasirandom cell of 80 atoms, at 0 K and without the entropy of mixing", "program": "The DFT code, and icet 4.0 for the arrangement", "known_error": "We have no test on such alloys, and in our tests on eight alloys of two metals, the mixing energy missed the measured or fitted one by 17 meV per atom on average, and by 48 in Cu–Au."}, "notes": ["In our tests on metals, r²SCAN made strong magnets' moments 14% too large on average, and gave moments to many that have no magnetic order, which can also shift a mixing energy.", "Without a U, r²SCAN's gap in a compound with moments on an open d shell can be several times too narrow, or missing.", "Spin–orbit coupling is left out, though it is strong on Ru, and can change or remove the moments, and with them the order and any gap.", "The distances are means over each shared site's 6 nearest atoms.", "The formation energy is relative to fcc Sr (ferromagnetic in r²SCAN, unlike the real metal; the moments lower that metal by about 8 meV per Sr atom), hcp Ru, ω-Zr (lower in r²SCAN than its usual form) and O₂ molecules."], "values": {"mixing_energy_meV_per_atom": 4.4, "interaction_parameter_eV_per_shared_site": 0.089, "formation_energy_eV_per_atom": -2.818, "net_spin_moment_μB_per_atom": 0.2, "mean_sizes_of_spin_moments_in_atomic_spheres_μB": {"Ru": 1.13, "O": 0.08}, "density_g_per_cm3": 5.92, "volume_Å3_per_atom": 13.0, "volume_above_vegards_law_percent": 0.0, "mean_nearest_neighbour_distances_Å": {"Zr–O": 2.08, "Ru–O": 2.0}}, "structure": {"cell": {"a": 5.697, "b": 7.995, "c": 5.706}, "sites": [["Sr", "4c", 0.0186, 0.25, 0.4953], [{"Zr": 0.5, "Ru": 0.5}, "4a", 0, 0, 0], ["O", "4c", 0.4932, 0.25, 0.5601], ["O", "8d", 0.2265, 0.5316, 0.7266]], "relaxed_in": "r²SCAN", "starting_structure": "one between the relaxed SrZrO3 and SrRuO3, both begun in the structure of SrZrO3, which is a measured one from the Crystallography Open Database"}, "ground_state": {"method": "r²SCAN", "program": "dft", "energy_above_hull_meV_per_atom": 4}, "notes_on_the_results": {"notes": ["The cell has no gap in r²SCAN, so HSE06 wasn't run.", "The mixing energy takes the end members on the cell's own k-points, and would be 4.4 meV per atom with them on their usual meshes. In our tests on small cells of metals, the k-points left errors of up to 4 meV per atom in the mixing energy.", "The cell's spins were started in the ferromagnetic order that was found for SrRuO3. No other start was tried, so a lower state may exist, and a real alloy's spins may be disordered. The mixing energy is taken from each end member's own lowest state, which for SrZrO3 has no moments.", "The structure is the supercell's average, in SrZrO3's symmetry, and the atoms lie up to 0.24 Å from its sites. A learned potential took the relaxation's first steps, and DFT finished it."]}, "run_times": {"this_property": ["r²SCAN single point, 2 runs (20 atoms): 14 s (150 k-points) and 18 s (36 k-points, spin-polarised) on 4 vCPUs.", "r²SCAN relaxation (20 atoms, 36 k-points, 4 steps): 3 s on one H100 GPU.", "r²SCAN single point with band energies, 3 runs (20 atoms, 36 k-points): from 15 s (bands at 7 k-points) to 18 s (bands at 33 k-points) on 4 vCPUs, summing to 49 s.", "The learned potential PET-MAD, first guess at the structure, which DFT may not use (20 atoms): 13 s on 4 vCPUs (AMD EPYC).", "r²SCAN single point, 4 runs (20 atoms): from 18 s (72 k-points, light settings) to 30 s (90 k-points, spin-polarised, light settings) on 4 vCPUs (Intel Xeon), summing to 1.7 min.", "r²SCAN single point, 27 runs: from 10 s (20 atoms, 72 k-points, spin-polarised, light settings) to 7.9 min (80 atoms, 5×5×5 k-mesh, spin-polarised) on 16 vCPUs, summing to 28 min.", "r²SCAN relaxation, 8 runs (spin-polarised): from 24 s (20 atoms, 150 k-points, 5 steps) to 22 min (80 atoms, 48 k-points, 7 steps) on 16 vCPUs (Intel Xeon), summing to 42 min.", "r²SCAN single point with band energies, 4 runs (20 atoms, 392 k-points, spin-polarised): from 18 s (bands at 176 k-points) to 36 s (bands at 40 k-points) on 16 vCPUs, summing to 2.0 min.", "The learned potential PET-OMat, relaxations of the shaken end members, with the choice of their supercell (80 atoms): 36 s on 4 vCPUs (AMD EPYC).", "icet and the learned potential PET-OMat, search for a special quasirandom structure, and its relaxation to start DFT from (80 atoms): 33 s on 4 vCPUs (AMD EPYC).", "r²SCAN relaxation, unconverged (80 atoms, 48 k-points, spin-polarised, 6 steps): 29 min on 16 vCPUs (Intel Xeon).", "Together these used 28 vCPU-hours and 3 s of an H100.", "Its runs, timed or not, include those on its pure end members."]}}